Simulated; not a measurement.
{"property": "adsorption energy", "adsorbate": "N2H4", "adsorbate_name": "hydrazine", "adsorbate_formula": "H4N2", "surface": "a free monolayer of WSe₂", "series": ["Adsorption of N2H4 on layered materials, changing the material"], "definition": "The energy of the slab with one adsorbate, less those of the relaxed clean slab and the free adsorbate, so that a negative one means binding. It has no zero-point, thermal or spin–orbit term.", "method": "Plane-wave PAW DFT, with a dipole correction and Gaussian smearing of 0.01 eV, extrapolated to none. r²SCAN+rVV10 relaxed the slabs at a cutoff of 570 eV with a shifted 2×2 mesh. rev-vdW-DF2, RPBE-D3, HSE06-D3 and ωB97M-V are self-consistent single points on those structures, at 510 eV (570 for ωB97M-V). D3 is the dftd3 library's, with zero damping for RPBE and Becke–Johnson damping for HSE06. The free adsorbate is in a box, at Γ. The DFT code's cutoffs are the middle of a smooth edge, and its single points have its search for lower electronic states. The slab's runs have no spin, and that with the adsorbate was tested for a magnetic state.", "slab": "The sheet has the bulk crystal's lattice, and one atom is held so that it can't drift. Its cell has 32 Se and 16 W, and one adsorbate on one side, which is 0.66 per nm².", "search": "The learned potential PET-MAD with D3 proposed poses from 80 starts and 48 further moves. DFT took a few steps in 10 trials, and went on to relax 4. The search was for the whole molecule, and didn't look for its reactions, whose products may lie much lower. Starts were put in contact, so a barrier may lie between the gas and a structure here.", "known_errors": "Against 9 measured energies of hydrocarbons, N₂ and CO on graphite or graphene, r²SCAN+rVV10 passed our check. It missed them by 0.01 eV on average (3% of their mean), and changes between like cases by 0.02 eV (7%). The other methods' errors in the energies were 6% in rev-vdW-DF2 and 6% in RPBE-D3. No other layered crystal was checked, so this case counts as unchecked. In 76 adsorptions of molecules on silicon and, less often, its oxide and nitride, mostly weak ones, the mean differences from our values corrected to CCSD(T) were 8% (0.05 eV) for r²SCAN+rVV10, 10% for rev-vdW-DF2, 12% for ωB97M-V, 15% for RPBE-D3 and 17% for HSE06-D3. In 70 random cases, two searches that were at least as thorough as this one differed by over 0.05 eV in five (by up to 1.2 eV, or about 50%), and in a sixth only one of them found a minimum with the molecule whole. So a lower structure is missed in a few per cent or more. In 25 cases, 1.3 to 2 times the area moved the energy by 0.02 eV on average (1%), and 0.19 at most. In 27 cases on nine crystalline faces, a slab half as thick again moved it by 0.01 eV on average (1%) and 0.08 at most, but on rutile TiO₂(110) the thickness moved it by up to 0.3 eV (12%).", "adsorption_energy_eV": {"r²SCAN+rVV10": -0.27, "rev-vdW-DF2": -0.24, "RPBE-D3": -0.28, "HSE06-D3": -0.33, "ωB97M-V": -0.29}, "agreement": "The 5 functionals agree on the sign. They span 0.09 eV, or 33% of r²SCAN+rVV10's value.", "in_r²SCAN+rVV10": {"geometry": {"about": "A bond here is a distance within 0.4 Å of the sum of two covalent radii, or 0.3 Å with H.", "binding": "No atom of it is within bonding distance of the surface, and it has no ordinary hydrogen bond.", "pair_that_comes_nearest_to_a_bond_ang": {"adsorbate N to surface Se": 3.39}, "height_of_its_lowest_N_over_the_outermost_Se_ang": 2.82, "its_most_changed_bonds_free_and_adsorbed_ang": {"N–H": [[1.011, 1.014], [1.015, 1.016], [1.011, 1.012], [1.015, 1.015]], "N–N": [[1.434, 1.431]]}, "largest_move_in_the_slab_but_for_H_ang": {"Se": 0.01}, "shortest_distance_to_its_periodic_images_ang": 10.71}, "parts_of_the_energy_eV": {"straining_the_slab": 0.0, "straining_the_adsorbate": -0.01, "joining_the_two_in_those_shapes": -0.26}, "rVV10's_term_within_the_whole_eV": -0.15, "bader_charges_e": {"net_on_the_adsorbate's_atoms": 0.01}, "dipole_of_the_free_adsorbate_debye": 1.91, "shift_of_the_vacuum_level_on_adsorption_eV": -0.19, "vibrations": {"about": "Harmonic and unscaled. The slab is fixed. Modes against the surface are rough, and those under 100 cm⁻¹ aren't listed.", "free_per_cm": [3555, 3549, 3451, 3439, 1686, 1671, 1332, 1302, 1119, 990, 799, 427], "adsorbed_per_cm": [3544, 3520, 3436, 3428, 1677, 1661, 1323, 1301, 1119, 985, 799, 406, 116], "change_of_zero_point_energy_on_adsorption_eV": 0.01}, "structure": {"about": "In Å, from the slab's nearest atom, with z along the outward normal.", "cell_ang": [[13.2, 0.0, 0.0], [-6.6, 11.431, 0.0], [0.0, 0.0, 20.0]], "adsorbate": ["N -0.06 1.90 2.82", "N -1.18 1.09 3.21", "H -0.31 2.89 2.76", "H 0.65 1.80 3.53", "H -1.65 0.80 2.37", "H -1.85 1.62 3.77"], "nearest_atoms_of_the_slab": ["Se 0.00 0.00 0.00", "Se -3.30 0.00 0.00", "Se -1.66 2.87 -0.01", "Se 1.65 2.87 0.00", "Se 0.00 5.72 0.00", "W -1.65 0.96 -1.66", "Se -1.65 -2.85 0.00", "W 0.00 3.81 -1.67", "Se -4.95 2.87 0.00", "Se 3.30 0.01 0.00"]}}, "orbital_levels_from_the_vacuum_eV": {"about": "A thin slab's edges differ from a thick crystal's, and may be those of either face. An empty level within 1.2 eV of the vacuum is left out.", "r²SCAN+rVV10": {"clean_slab_over_the_whole_zone": {"highest_filled": -5.35, "lowest_empty": -3.65}, "free_adsorbate": {"highest_filled": -6.03}, "clean_slab_on_the_mesh": {"highest_filled": -5.4, "lowest_empty": -3.58}, "with_the_adsorbate_on_the_mesh": {"highest_filled": -5.21, "lowest_empty": -3.39, "shares_of_those_on_the_adsorbate": [0.0, 0.0]}}, "HSE06": {"clean_slab_over_the_whole_zone": {"highest_filled": -5.48, "lowest_empty": -3.44}, "free_adsorbate": {"highest_filled": -6.9}, "clean_slab_on_the_mesh": {"highest_filled": -5.54, "lowest_empty": -3.36}, "with_the_adsorbate_on_the_mesh": {"highest_filled": -5.36, "lowest_empty": -3.19, "shares_of_those_on_the_adsorbate": [0.0, 0.0]}}}, "runs_below": "They are those on the slab with its adsorbate, and any that ran out of memory. The references' had like inputs, and are left out with their warnings. The first steps were stopped after six on purpose, which the DFT code can call a failure.", "run_times": ["search for poses with the learned potential PET-MAD-S 1.6.0 and D3 (54 atoms): 379 s on 16 vCPUs (AMD EPYC).", "r²SCAN+rVV10 first steps from several poses in the DFT code, 3 runs (54 atoms): 238 to 597 s each on 8 vCPUs (AMD EPYC).", "r²SCAN+rVV10 relaxation, 3 runs (54 atoms): 54 to 282 s each on 8 vCPUs (AMD EPYC, Intel Xeon).", "r²SCAN+rVV10 forces at displaced structures, for vibrations, in the DFT code (54 atoms): 1,362 s on 8 vCPUs (AMD EPYC).", "r²SCAN+rVV10 single point, 2 runs (54 atoms): 753 to 760 s each on 8 vCPUs (AMD EPYC).", "rev-vdW-DF2 and RPBE single points (54 atoms): 63 s on 8 vCPUs (AMD EPYC).", "run in the DFT code that needed more memory, 2 runs: 1,031 to 1,404 s each on 8 vCPUs (AMD EPYC, Intel Xeon).", "HSE06 single point (54 atoms): 534 s on 16 vCPUs (AMD EPYC).", "ωB97M-V single point (54 atoms): 4,053 s on 16 vCPUs (Intel Xeon)."]}